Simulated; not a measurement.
{"step": "MoO2Cl2* → MoOCl2* + O*", "covered_by": "Si*, 12 in the cell, or 10.7 a nm²", "face": "Mo(110)", "about": "Part of a network of reactions for the thermal atomic layer deposition of Mo on itself. The slab was cut from the crystal at rev-vdW-DF2's lattice (a = 3.149 Å), and is 6.7 Å thick, with its lowest 50% of atoms held. In rev-vdW-DF2's tests of this slab with Cl, CO and an adatom, a finer k-mesh than the energies' moved an energy of adsorption by up to 0.03 eV (1.5%), a wider cell (where the site was the same) by 0.02 eV (0.8%), and more held layers by 0.02 eV (0.9%), where the percentages are of those energies' mean size. ", "method": "Plane-wave PAW DFT in our DFT code. rev-vdW-DF2 made the structures and vibrations, from starts that learned potentials proposed, and r²SCAN+rVV10, optB88-vdW and RPBE are single points on those structures. optB88-vdW is close kin to rev-vdW-DF2, so their agreement shows little. RPBE has no dispersion, so it binds large fragments too weakly, to the slab and to each other. A star marks what is adsorbed. Energies are electronic, with no zero-point energy unless they say so. PET-MAD ran with D3 dispersion. The slab is Mo64, with its lowest 32 atoms held, in a cell of 1.12 nm² by 25 Å, with a dipole correction. Its k-mesh is 2×2 shifted for structures and 3×3 for energies, which are extrapolated from a Gaussian smearing of 0.2 eV. Each energy had a search for lower electronic states. rev-vdW-DF2's also tested for a magnet, and the other methods have spin only where it found one. In a bond or a structure the slab's atoms are marked (s) and the layer's (l), and z is from the slab's highest atom under the layer alone. Atoms count as bonded within 1.22 times the sum of their covalent radii plus 0.1 Å, and hollows of different stacking aren't told apart. Wavenumbers are with the slab held still, so by the reduced mass the stretch of a bond to one of its atoms is too low, by up to about half where that atom is much the lighter. The layer is held still too, so the stretch of a heavy atom's bond to one of its light atoms can be several times too low. The layer serves as the surface. Its atoms stay near their places in the lowest arrangement found in which all touch the slab, and none of the slab's moves by over about 1.8 Å. Each energy is taken against that layer alone. Whatever the equation names is added to the whole layer. Whether such a layer would form, or last at a process's temperature, isn't tested here. Each reactant and product is at its lowest found, in a cell of its own with the whole layer.", "the_layer_alone_in_rev-vdW-DF2": {"copies_by_their_bonds": {"Si to 4 Mo": 8, "Si to 3 Mo": 4}, "contacts_of_bonding_length_between_copies": {"Si–Si": 12}}, "search": "The learned potential PET-MAD began 18 scans and 40 guesses with the bonds half made, and refined the lowest. DFT tried 4 of its lowest paths, and a lower one may exist. Moves between sites are taken to be faster than the step.", "known_errors": ["Against 15 barriers of small molecules on Ru, Rh, Ir and NiAl, derived from measurements (three are those of functionals that match molecular beams, one of them RPBE), the mean absolute error was 0.41 eV (46% of the mean size) in rev-vdW-DF2, 0.50 (55%) in r²SCAN+rVV10, 0.35 (39%) in optB88-vdW and 0.16 (18%) in RPBE. On average rev-vdW-DF2 put the 7 from the gas 0.56 eV (77%) too low, the 5 splittings on the surface 0.29 eV (31%) too low and the 3 recombinations 0.28 eV (22%) too high. In rev-vdW-DF2, 29 differences between them of over 0.2 eV (0.87 on average) were 58% off, and 86% had the right sign. So rev-vdW-DF2 missed our pass mark (0.2 eV and 25%, with differences under 50% off and 85% right in sign). RPBE met it. Trends between faces are barely tested. No measured case had a halogen, a precursor or a large ligand, or was on Mo or a silicide.", "In all 26 whole reactions that were checked against tabulated enthalpies (of metal halides, carbonyls and RuO₄), all four methods put the way from the gaseous precursor to the film too far uphill, by a mean 1.6 to 1.9 eV a molecule (47% to 57% of the mean size). Their spread doesn't show this error, and how it's shared among the steps is unknown.", "That check is of clean faces. Among spectators only two values were checked, water's binding among O on Ru and CO's barrier to burning among O on Rh (with 0.44 of a layer, against the measured 0.5), and the mean absolute error was 0.18 eV (20% of the mean size) in rev-vdW-DF2, 0.33 (37%) in r²SCAN+rVV10, 0.18 (21%) in optB88-vdW and 0.27 (30%) in RPBE. These are too few for a pass.", "A lower arrangement may exist. A fragment that is no step's reactant has seldom had such a start.", "Of 161 random states and tops on covered faces, a search twice as long from another seed found one lower by over 0.1 eV for 29 (18%), by 1.12 eV at most, and only a higher one for 25. It found one for 1 of the 2 that had none.", "In 14 random cases with no spin in the narrower cells, VASP's r²SCAN+rVV10 gave the saddles' heights over their two ends within 0.008 eV of this program's on average (1.0% of their mean size), and 0.04 eV at worst."], "outcome": "The top is a saddle that was converged on DFT's forces, with a negative curvature along its mode. DFT relaxations from its two sides gave the structures before and after it. Those could stop at 0.05 eV/Å, so either may be a shelf and no true minimum.", "top_above_the_reactants_eV": {"covered": {"r²SCAN+rVV10": 0.89, "optB88-vdW": 0.61, "RPBE": 0.58}, "clean": {"rev-vdW-DF2": 0.29, "r²SCAN+rVV10": 0.36, "optB88-vdW": 0.23, "RPBE": 0.07}}, "top_above_the_free_molecule_eV": {"covered": {"rev-vdW-DF2": -1.38, "r²SCAN+rVV10": -1.82, "optB88-vdW": -1.54, "RPBE": -0.28, "range": "1.54 eV, 123% of their mean size (0.44 eV without RPBE)", "signs": "agree"}, "clean": {"rev-vdW-DF2": -4.7, "r²SCAN+rVV10": -5.21, "optB88-vdW": -4.72, "RPBE": -2.8}}, "rise_of_the_top_from_the_clean_face_eV": {"rev-vdW-DF2": 3.33, "r²SCAN+rVV10": 3.39, "optB88-vdW": 3.17, "RPBE": 2.53, "range": "0.86 eV, 28% of their mean size (0.22 eV without RPBE)", "signs": "agree"}, "rates": {"about": "By transition-state theory, at kT/h over the highest in free energy of the top and the two sides, with no tunnelling, diffusion or count of equivalent paths. Where two fragments meet, a constant is per site, and is to be multiplied by both coverages. The adsorbate's atoms vibrate harmonically on a rigid slab, with imaginary modes and those under 50 cm⁻¹ raised to that, which understates the entropy of what is loosely bound. They leave out the layer's own vibrations and the entropy of its arrangements. The products apart have no energy here, so no rise to them is counted.", "°C": [200, 300, 400], "forward": {"rev-vdW-DF2_zero_point_change_to_the_top_eV": -0.01, "rev-vdW-DF2_prefactor_over_the_top_at_300_°C_per_s": "3.5e+12", "log10_rate_constant_per_s": {"rev-vdW-DF2": [4.9, 6.3, 7.2], "r²SCAN+rVV10": [3.2, 4.8, 6.0], "optB88-vdW": [6.2, 7.3, 8.1], "RPBE": [6.5, 7.6, 8.3], "range": [3.3, 2.8, 2.3], "range_without_RPBE": [3.0, 2.5, 2.1]}}, "from_the_gas": {"about": "Of an ideal gas that is trapped at every collision, and then either leaves or takes this step, on 15 sites a nm².", "collisions_per_site_and_s_at_10_Pa": [5700.0, 5200.0, 4800.0], "log10_chance_per_collision": {"rev-vdW-DF2": [0.0, 0.0, 0.0], "r²SCAN+rVV10": [0.0, 0.0, 0.0], "optB88-vdW": [0.0, 0.0, 0.0], "RPBE": [-2.6, -2.9, -3.1], "range": [2.6, 2.9, 3.1], "range_without_RPBE": [0.0, 0.0, 0.0]}}}, "in_rev-vdW-DF2": {"apart": {"MoO2Cl2*": "Mo to 2 Si; Cl to 1 Si; O to 1 Si"}, "along_the_path": {"before": {"eV_against_the_top_on_the_structures_mesh": -0.11, "parting_Mo1–O5_Å": 2.23, "bonded": "Mo to 2 Si; O to 2 Si"}, "top": {"eV_against_the_top_on_the_structures_mesh": 0.0, "parting_Mo1–O5_Å": 2.74, "bonded": "Mo to 2 Si; O to 2 Si"}, "after": {"eV_against_the_top_on_the_structures_mesh": -0.5, "parting_Mo1–O5_Å": 3.66, "bonded": "Mo to 3 Si; O to 2 Si"}}, "at_the_top": {"bonds_to_the_slab_Å": {"Mo1–Si(l)": [2.55, 2.61], "O5–Si(l)": [1.69, 1.74]}, "own_bonds_Å": {"Mo1–Cl2": 2.29, "Mo1–Cl3": 2.33, "Mo1–O4": 1.68}, "bader_charge_e": -1.69, "bader_charges_e": {"Mo1": 1.6, "Cl2": -0.5, "Cl3": -0.48, "O4": -0.71, "O5": -1.6}, "work_function_eV": {"the_layer_alone": 5.19, "with_it": 5.55}, "wavenumbers_cm-1": "18 56 61 72 83 116 144 207 219 233 342 388 495 570 965", "structure_Å": "Mo1 0.00 0.00 4.04; Cl2 0.66 2.12 4.61; Cl3 1.96 -1.09 4.67; O4 -1.12 -0.90 4.92; O5 -2.09 1.50 3.11; Si(l) -1.73 0.13 2.10; Si(l) 0.99 -0.81 1.83; Si(l) -2.34 2.84 2.10"}}, "doubts": ["Some of these results are doubtful; see the notes after them."], "notes_on_the_results": {"doubts": ["In rev-vdW-DF2 1 of 5 starts of MoO2Cl2* didn't stay as they were. The lowest of those became MoO2Cl* + Cl*, 0.23 eV above the given state, which may be short-lived.", "On PET-MAD 51 of 64 starts of MoO2Cl2* on the clean face broke up, so it may split as it lands. Its state is only the lowest that stayed whole.", "On a rigid slab the saddle has no imaginary mode, so its lowest one is left out of the rates.", "The top moves an atom of the slab or the layer by 1.05 Å, so it doesn't simply lie on the face as that was cut."]}, "run_times": ["a search for a fragment's layers with the learned potential PET-MAD (89 atoms): 1,412 s on 16 vCPUs (AMD EPYC).", "anneals by molecular dynamics, and relaxations with a learned potential, and not DFT (76 atoms): 113 s on one shared H100.", "relaxations with a learned potential, and not DFT (76 atoms): 1 s on one shared H100.", "rev-vdW-DF2 relaxation of a slab in our DFT code, 5 runs (76 atoms): 47 to 116 s each on 16 vCPUs (AMD EPYC).", "rev-vdW-DF2 single point on a slab in our DFT code, with a search for lower electronic states, 4 runs (76 to 81 atoms): 22 to 254 s each on 16 vCPUs (AMD EPYC).", "a search for a fragment's poses with the learned potential PET-MAD (81 atoms): 422 s on 16 vCPUs (AMD EPYC).", "a search for a step's saddles with the learned potential PET-MAD (81 atoms): 731 s on 16 vCPUs (AMD EPYC).", "rev-vdW-DF2 search for a saddle and its ends in our DFT code, with the learned potential PET-MAD choosing the steps (81 atoms): 2,485 s on 16 vCPUs (AMD EPYC).", "r²SCAN+rVV10 single point on a slab in our DFT code, with a search for lower electronic states, 2 runs (76 to 81 atoms): 166 to 189 s each on 16 vCPUs (AMD EPYC).", "optB88-vdW single point on a slab in our DFT code, with a search for lower electronic states, 2 runs (76 to 81 atoms): 41 to 57 s each on 16 vCPUs (AMD EPYC).", "RPBE single point on a slab in our DFT code, with a search for lower electronic states, 2 runs (76 to 81 atoms): 44 to 73 s each on 16 vCPUs (AMD EPYC, Intel Xeon).", "rev-vdW-DF2 force constants of an adsorbate by finite differences in our DFT code (81 atoms): 814 s on 16 vCPUs (AMD EPYC)."]}